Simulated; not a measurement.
{"formula": "Ti2WRh", "space_group": "P4/mmm", "property": "relaxed structure and formation energy", "method": {"name": "r²SCAN", "program": "dft", "known_error": "On alloys and other crystals with few anions or none in our tests, it missed measured formation enthalpies by 0.05 eV per atom and volumes by 1.5% on average. Its competing phases and elements may have used any of our builds. Put on one zero, their energies agreed within 0.13 meV per atom in nine of ten, but about one magnetic run in fifty ended in another state."}, "notes": ["A learned potential took the relaxation's first steps, and DFT finished it. No distortion of lower symmetry was looked for, except any that an order of spins or orbitals brings, so the crystal may be unstable against one.", "The values with spin–orbit coupling rest on a further run, with no atom moved. All the others leave it out.", "The hull is built from a list of measured and predicted phases of these elements, in the same method. Most of those were relaxed by a learned potential and then loosely by DFT, which in a few left the potential's cell as it was.", "In our tests the cohesive energies of 22 transition metals missed by 0.4 eV per atom on average, and a compound carries its elements' errors in proportion.", "The states at the Fermi level are averaged over about 0.1 eV.", "The formation energy is relative to ω-Ti (lower in r²SCAN than its usual form), bcc W and fcc Rh."], "values": {"formation_energy_eV_per_atom": -0.476, "energy_above_hull_meV_per_atom": 52, "cohesive_energy_eV_per_atom": 6.17, "band_gap_eV": 0.0, "states_at_fermi_level_per_eV_per_atom": 0.55, "unenhanced_sommerfeld_coefficient_mJ_per_K2_per_mol_of_atoms": 1.3, "density_g_per_cm3": 10.41, "volume_Å3_per_atom": 15.26, "magnetic_order": "none", "formation_energy_with_spin_orbit_eV_per_atom": -0.467, "band_gap_with_spin_orbit_eV": 0.0, "states_at_fermi_level_with_spin_orbit_per_eV_per_atom": 0.58, "dimensions_of_bonding": 3, "is_polar": false, "nearest_neighbours_Å": {"Ti–Rh": 2.71, "Ti–W": 2.71}, "neighbours": {"Ti": "4 Rh at 2.71 Å, 4 W at 2.71 Å and 6 Ti (4 at 3.11, 1 at 3.15 and 1 at 3.16 Å)", "W": "8 Ti at 2.71 Å, 4 W at 3.11 Å and 2 Rh at 3.16 Å", "Rh": "8 Ti at 2.71 Å, 4 Rh at 3.11 Å and 2 W at 3.16 Å"}, "lowest_mixture_of_other_formulas": [{"formula": "Ti2W2Rh", "space_group": "I4/mmm", "share_of_atoms": 0.625, "formation_energy_eV_per_atom": -0.444, "structure_is_by_analogy": true}, {"formula": "Ti2Rh", "space_group": "I4/mmm", "share_of_atoms": 0.375, "formation_energy_eV_per_atom": -0.667, "structure_is_from": "the Materials Project"}], "energy_above_that_mixture_meV_per_atom": 52}, "structure": {"cell": {"a": 3.109, "c": 6.313}, "sites": [["Ti", "2g", 0, 0, 0.2504], ["W", "1c", 0.5, 0.5, 0], ["Rh", "1d", 0.5, 0.5, 0.5]], "relaxed_in": "r²SCAN", "before_relaxation": {"source": "a calculated one from the Alexandria database", "space_group": "P4/mmm", "cell": {"a": 3.126, "c": 6.331}, "sites": [["Ti", "2g", 0, 0, 0.2489], ["W", "1c", 0.5, 0.5, 0], ["Rh", "1d", 0.5, 0.5, 0.5]]}}, "notes_on_the_results": {"notes": ["Another structure of this formula, one built by analogy with a form of Ti₂WIr, in space group Fm-3m, lies 78 meV per atom above the crystal.", "No lower state came from starting with parallel or opposed spins."]}, "run_times": {"relaxation_and_ground_state": ["The learned potential PET-MAD, first guess at the structure, which DFT may not use (4 atoms): 19 s on 4 vCPUs (AMD EPYC).", "r²SCAN single point, 9 runs: from 7 s (4 atoms, 512 k-points, light settings) to 22 s (8 atoms, 256 k-points, spin-polarised, light settings) on 4 vCPUs (Intel Xeon), summing to 1.9 min.", "r²SCAN relaxation (4 atoms, 576 k-points, 5 steps): 12 s on 4 vCPUs (Intel Xeon).", "r²SCAN relaxation (4 atoms, 3,388 k-points, 7 steps): 7 s on 16 vCPUs (AMD EPYC).", "r²SCAN single point with band energies (4 atoms, 810 k-points, bands at 306 k-points): 11 s on 4 vCPUs (Intel Xeon).", "r²SCAN single point with density of states (4 atoms, 2,250 k-points): 20 s on 4 vCPUs (Intel Xeon).", "r²SCAN+SOC single point with density of states (4 atoms, 2,250 k-points): 11 s on 16 vCPUs (AMD EPYC).", "Together these used 16 vCPU-minutes."]}}